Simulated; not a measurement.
{"formula": "Ba2CuTeO6", "space_group": "P-1", "property": "relaxed structure and ground state", "method": {"name": "PBEsol", "program": "dft", "in_general": "The crystal is relaxed with density functional theory in a plane-wave PAW code, using PBEsol, a GGA functional, with spin. DFT starts from a learned potential's guess (PET-MAD or PET-OMat) where that lies near the starting structure, and from the starting structure too where the guess goes far. A few collinear magnetic orders are tried wherever a moment survives, and the relaxation keeps the starting symmetry unless such an order lowers it. All this is at 0 K, for perfectly ordered crystals, without zero-point energy, spin–orbit coupling, a Hubbard U or long-range dispersion forces."}, "values": {"volume_Å3_per_atom": 14.06, "density_g_per_cm3": 6.64, "formation_energy_eV_per_atom": -1.856, "band_gap_eV": 0.56, "least_direct_gap_eV": 0.62, "magnetic_order": "antiferromagnetic", "net_spin_moment_μB_per_formula_unit": 0.0, "largest_atomic_spin_moment_μB": 0.53}, "structure": {"cell": {"a": 5.688, "b": 5.843, "c": 10.11, "alpha": 74.22, "beta": 88.13, "gamma": 61.09}, "sites": [["Ba", "2i", 0.1285, 0.7372, 0.3771], ["Ba", "2i", 0.2961, 0.4351, 0.8508], ["Cu", "2i", 0.3919, 0.1856, 0.2147], ["Te", "1a", 0, 0, 0], ["Te", "1f", 0.5, 0, 0.5], ["O", "2i", 0.1435, 0.6389, 0.1288], ["O", "2i", 0.1544, 0.0972, 0.1317], ["O", "2i", 0.1632, 0.1983, 0.3774], ["O", "2i", 0.3438, 0.8673, 0.9176], ["O", "2i", 0.3698, 0.2819, 0.5921], ["O", "2i", 0.3791, 0.7961, 0.6457]], "relaxed_in": "PBEsol", "starting_structure": "a calculated one from the Open Quantum Materials Database", "before_relaxation": {"space_group": "C2/m", "cell": {"a": 10.242, "b": 5.714, "c": 10.159, "beta": 108.12}, "sites": [["Ba", "4i", 0.1287, 0, 0.3735], ["Ba", "4i", 0.2848, 0, 0.8555], ["Cu", "4i", 0.4066, 0, 0.2169], ["Te", "2a", 0, 0, 0], ["Te", "2d", 0, 0.5, 0.5], ["O", "4i", 0.1859, 0, 0.1251], ["O", "4i", 0.3626, 0, 0.5949], ["O", "8j", 0.0502, 0.2431, 0.8876], ["O", "8j", 0.1046, 0.2678, 0.6326]]}}, "notes_on_the_results": {"notes": ["Relaxed Ba₂CuTeO₆: space group P-1, 20 atoms in the primitive cell, 14.06 Å³ per atom, 6.64 g/cm³", "The crystal began in space group C2/m with 20 atoms in the primitive cell, and lost some of that symmetry.", "Neighbours: Ba1 has 11 O at 2.68 to 3.28 Å [1 more O at 3.49 Å]. Ba2 has 12 O at 2.71 to 3.31 Å [distorted BaO₁₂ cuboctahedron]. Cu has 6 O (5 at 1.94 to 2.23 and 1 at 2.61 Å) [CuO₆ octahedron, uneven bonds, angles 70 to 102°]. Te1 and Te2 have 6 O at 1.93 to 1.97 Å [TeO₆ octahedron, angles 84 to 96°]. O1, O3 and O6 have 1 Te at 1.93 to 1.96 Å, 1 Cu at 2.01 to 2.23 Å (Te–O–Cu 87 to 160°) and 4 Ba at 2.71 to 3.28 Å. O2 has 1 Cu at 1.94 Å, 1 Te at 1.96 Å (Cu–O–Te 160°) and 4 Ba at 2.74 to 3.31 Å. O4 has 1 Cu at 1.95 Å, 1 Te at 1.97 Å (Cu–O–Te 162°) and 3 Ba (1 at 2.71, 1 at 2.92 and 1 at 3.08 Å). O5 has 1 Te at 1.93 Å, 1 Cu at 2.61 Å and 4 Ba at 2.68 to 2.94 Å. The shortest Cu–Te distance is 2.76 Å, Ba–Cu 3.38 Å, Ba–Te 3.48 Å and Ba–Ba 3.82 Å.", "DFT ends in this structure both from the starting structure and from a learned potential's guess.", "Formation energy: −1.856 eV per atom, from bcc Ba (space group Im-3m), fcc Cu (space group Fm-3m), trigonal Te (space group P3_121) and O₂ molecules.", "Magnetism: antiferromagnetic, with no net moment. Spins are opposed in all of the Cu–Cu pairs at 5.22 Å and in all at 5.38 Å. The spins form (−1 1 2) layers 1.2 to 1.5 Å apart, two up and two down. The moments within atomic spheres, whose radii are about 0.4 of each atom's shortest bond and so grow with it, are Cu ±0.53, O2 ±0.04, O4 ±0.04, O3 ±0.09, O6 ±0.10 μB.", "This is the lowest state found from 13 collinear starts. On the structure to which parallel spins first relaxed, rougher runs with fewer k-points give the states these energies in meV per Cu, by the share of Cu–Cu pairs that are opposed: this order (2/3 at 5.33 Å and all at 5.49 Å), −19.4; 1/3 at 5.33 Å and all at 5.49 Å, −14.9; none at 5.33 Å and all at 5.49 Å, −10.2; 2/3 at 5.33 Å and none at 5.49 Å, −9.9; all at 5.33 Å and all at 5.49 Å, −9.0; parallel, 0. With each relaxed and with the full k-points, this state lies 14.5 meV per Cu below parallel spins. The list leaves out further states, from −5.3 up.", "Parallel spins gain 32 meV per Cu by a distortion that changes the crystal's symmetry, to which an opposed order led, and the comparison allows for that.", "Band gap (PBEsol): 0.56 eV, indirect. The least direct gap is 0.62 eV. That is in the zone of the magnetic cell, which is twice as large as the crystal's primitive cell and folds its bands."]}, "run_times": {"this_calculation": ["PBEsol single point, 14 runs (20 atoms): from 8 s (64 k-points, light settings) to 21 s (64 k-points, spin-polarised, light settings) on 4 vCPUs (AMD EPYC), summing to 3.2 min.", "PBEsol single point, 37 runs (spin-polarised): from 8 s (40 atoms, 36 k-points, light settings) to 68 s (40 atoms, 96 k-points) on 16 vCPUs, summing to 14 min.", "PBEsol relaxation, 7 runs (spin-polarised): from 8 s (20 atoms, 64 k-points, 3 steps) to 1.7 min (40 atoms, 40 k-points, 7 steps) on 16 vCPUs (AMD EPYC), summing to 6.4 min.", "PBEsol single point with band energies, 2 runs (40 atoms, 96 k-points, spin-polarised): 58 s (bands at 29 k-points) and 3.5 min (bands at 155 k-points) on 16 vCPUs (AMD EPYC).", "Together these used 6.7 vCPU-hours."]}}